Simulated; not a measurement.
{"formula": "InCr5S8", "space_group": "P1", "property": "refractive index and optical absorption", "method": {"name": "r²SCAN by independent particles, moved to HSE06's gap, without excitons, local fields, phonons or spin–orbit coupling", "program": "dft", "known_error": "We have no test on magnets, and in our tests on 54 other crystals with direct gaps over 1.2 eV, it missed the refractive index measured below the gap by 3% on average."}, "notes": ["In a magnet one shift for all transitions is crude, and those within an ion's own shell, which colour many such crystals, are missing.", "Spin–orbit coupling, which is left out, may change the gap and this spectrum.", "HSE06 can open a false gap in a magnetic chalcogenide, pnictide or intermetallic compound of V, Cr, Fe, Co or Ni that is really a metal, or make a real gap far too wide: in one of our tests three times the measured one.", "The onsets share the error of HSE06's gap. In our tests on 44 magnetic insulators of 3d metals, HSE06 missed the measured gap, mostly an edge of absorption, by 0.7 eV on average, and was usually too wide.", "The remaining notes are on the crystal's structure and ground state.", "r²SCAN can choose the wrong magnetic order, or give one to a crystal that really has none."], "caution": "The crystal's structure or ground state is in some doubt; see the notes after the results.", "values": {"refractive_index_at_long_wavelengths": 3.23, "electronic_permittivity": 10.4, "refractive_index_at_589_nm": 4.09, "refractive_index_at_589_nm_by_polarisation": {"at 50° from a": 4.0, "at 34° from c": 4.02, "at 44° from a": 4.25}, "birefringence_at_long_wavelengths": 0.25, "birefringence_at_589_nm": 0.246, "abbe_number": null, "onset_of_direct_absorption_at_1_per_μm_eV": 1.78, "onset_above_band_gap_eV": 0.12, "onset_of_direct_absorption_at_10_per_μm_eV": 1.94, "direct_absorption_at_589_nm_per_μm": 16, "efficiency_of_an_ideal_solar_cell_0.5_μm_thick_by_direct_absorption_percent": 25.4}, "structure": {"cell": {"a": 3.415, "b": 8.715, "c": 9.117, "alpha": 75.19, "beta": 79.32, "gamma": 89.78}, "sites": [["In", "1a", 0, 0, 0], ["Cr", "1a", 0.2699, 0.4996, 0.9998], ["Cr", "1a", 0.5504, 0.1656, 0.411], ["Cr", "1a", 0.5953, 0.5172, 0.3166], ["Cr", "1a", 0.9054, 0.482, 0.6835], ["Cr", "1a", 0.9489, 0.8335, 0.589], ["S", "1a", 0.0134, 0.3421, 0.4802], ["S", "1a", 0.086, 0.0107, 0.3397], ["S", "1a", 0.1656, 0.6711, 0.1706], ["S", "1a", 0.3355, 0.3279, 0.8293], ["S", "1a", 0.4127, 0.9886, 0.6603], ["S", "1a", 0.486, 0.657, 0.5198], ["S", "1a", 0.6924, 0.3446, 0.1524], ["S", "1a", 0.8405, 0.6546, 0.8474]], "relaxed_in": "r²SCAN", "starting_structure": "a calculated one from the Materials Project"}, "ground_state": {"method": "r²SCAN", "program": "dft", "energy_above_hull_meV_per_atom": 0, "magnetic_order": "antiferromagnetic"}, "notes_on_the_results": {"notes": ["Every transition is moved up by 0.50 eV, which makes the least direct gap 1.75 eV, as in HSE06. The band gap in HSE06 is 1.66 eV, and without phonons nothing is absorbed between the two.", "The transition across r²SCAN's least direct gap is weak: its Kane energy 2|p|²/m is 0.14 eV, as a mean over polarisations. The first transition at that point whose mean Kane energy is 1 eV or more lies 0.94 eV higher.", "Some polarisation reaches 1 per μm at 1.75 eV, and at 1.83 eV all of them do, a spread of 0.08 eV. The first polarisation lies at 6° from a and the last nearly perpendicular to the ab plane, 83° apart.", "Up to 9 eV, the mean ε₂, smoothed by 0.1 eV, has a peak of 11 at 3.3 eV.", "Light of 589 nm lies above the direct gap, so the index there is the real part of a complex one, which we haven't tested and which can change fast with the wavelength. The mean index doesn't rise from 656 nm to 486, where it is 4.14 and 3.84, so it has no Abbe number.", "Sunlight (AM1.5G) offers 23.8 mA/cm² above the band gap of 1.66 eV, of which a film 500 nm thick on a mirror, with no reflection at its front, absorbs 20.4 by direct transitions. With only the radiative loss of a perfect absorber with that gap, a film's efficiency would be 25.4%.", "The remaining notes are on the crystal's structure and ground state.", "The crystal's structure is within 0.1 Å of space group C2.", "The crystal's relaxation began in space group Cm with 14 atoms in the primitive cell, and didn't keep that symmetry.", "In rougher runs, whose k-points may differ, another magnetic order lies only 1.4 meV per Cr above the one that is given, and has a gap in r²SCAN that is about 0.4 eV narrower.", "Without a U, the gap in r²SCAN of a compound with moments on an open d shell can be several times too narrow."]}, "run_times": {"this_property": ["HSE06 single point with band energies (28 atoms, 18 k-points, bands at 9 k-points, spin-polarised): 88 s on 32 vCPUs (AMD EPYC).", "PBEsol+U single point (28 atoms, 8 k-points, spin-polarised): 19 s on 4 vCPUs (AMD EPYC).", "HSE06 single point (28 atoms, 18 k-points, spin-polarised): 61 s on 32 vCPUs (AMD EPYC).", "r²SCAN single point with independent-particle optics (28 atoms, 96 k-points, 48-point k-mesh for the optics, 282 bands, k·p interpolation between the k-points, spin-polarised): 5.2 min on 16 vCPUs (AMD EPYC).", "r²SCAN single point with independent-particle optics (28 atoms, 96 k-points, 1 k-point for the optics, 89 empty bands, spin-polarised): 3.2 min on 16 vCPUs (AMD EPYC).", "Together these used 3.6 vCPU-hours."]}}